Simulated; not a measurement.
{"formula": "SrMgGe", "space_group": "Pnma", "property": "electronic permittivity and Born charges", "method": {"name": "HSE06 perturbation theory, with the ions held, on the structure from r²SCAN", "program": "dft", "known_error": "In our tests of HSE06 on 19 crystals without moments, the electronic permittivity was typically 2% from the measured one, and at worst 35% too low."}, "notes": ["The structure's stability wasn't tested in HSE06.", "The remaining notes are on the crystal's structure and ground state.", "A real form can lie above another if it is made at high pressure or temperature. DFT can also misrank two forms, as r²SCAN puts rutile above anatase, and hcp Co above bcc."], "caution": "Some of these results are doubtful; see the notes after them.", "values": {"electronic_permittivity": null, "refractive_index": null, "principal_refractive_indices": null, "birefringence": null, "reflectance_below_the_gap": null, "electronic_polarisability_Å3_per_formula_unit": null, "electronic_permittivity_tensor": null, "born_charges_e": null}, "structure": {"cell": {"a": 7.842, "b": 4.605, "c": 8.567}, "sites": [["Sr", "4c", 0.0151, 0.25, 0.1834], ["Mg", "4c", 0.1413, 0.25, 0.5629], ["Ge", "4c", 0.2803, 0.25, 0.8914]], "relaxed_in": "r²SCAN", "starting_structure": "a calculated one from the Materials Project"}, "ground_state": {"method": "r²SCAN", "program": "dft", "energy_above_hull_meV_per_atom": 11, "magnetic_order": "none"}, "notes_on_the_results": {"notes": ["The numbers that follow are only as calculated, and are too unsure to count as results. The response to a field didn't converge with the k-points of our usual mesh, and no finer one was run. The DFT code puts the error of ε∞ at 0.94.", "Electronic permittivity ε∞, with the ions held: 14.61 along a, 15.82 along b and 17.20 along c, with a mean of 15.87. Well below the gap and above the vibrations, the mean gives a refractive index of 3.984, and the birefringence is 0.325.", "Born charges in e, as means over directions: Sr +2.28, Mg +1.61 (principal values +1.29, +1.60 and +1.95), Ge −3.89.", "Where the gap without exact exchange is narrow or closed, as it is here, HSE06's electronic permittivity can be far off.", "The remaining notes are on the crystal's structure and ground state.", "The crystal lies 11 meV per atom above another structure of this formula, one built by analogy with a form of BaMgGe, in space group P4/nmm.", "In r²SCAN, a gap as narrow as this crystal's is often half the real one, or less."]}, "run_times": {"this_property": ["HSE06 single point (12 atoms, 45 k-points): 27 s on 16 vCPUs (AMD EPYC).", "HSE06 DFPT permittivity and Born charges with their ground state (12 atoms, 45 k-points, 896-point k-mesh for the field's response in a reduced basis, 12-point k-mesh for the exact exchange in that response): 59 min on 32 vCPUs (Intel Xeon).", "Together these used 32 vCPU-hours."]}}